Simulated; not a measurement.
{"formula": "Sc3ZrCo4", "space_group": "P4/mmm", "property": "magnetocrystalline anisotropy and orbital moments", "method": {"name": "r²SCAN with spin–orbit coupling, in the projected form, by second variation, summed by tetrahedra, without the spins' canting", "program": "dft", "known_error": "On 20 ferromagnetic metals in our tests, given their measured structures and orders, it had the measured easy direction for 16 and the anisotropy constant within a factor of two for 10, but another order can reverse its sign. r²SCAN has no unique form for spins that can tilt. On 60 random magnets with small cells, in the DFT code but with smearing, older PAW data and coarser k-meshes, the spin–orbit part in its multicollinear form, which we trust less, differed from the projected form's by a median of 21%, and had the other sign for 6."}, "notes": ["The anisotropy is for 0 K, and includes the dipolar energy. We haven't tested the orbital moments against measurements.", "An element's sites are numbered as they come in the structure.", "The remaining notes are on the crystal's structure and ground state.", "r²SCAN can give a metal moments that are too large, or that the real one lacks, and can choose the wrong order."], "structure": {"cell": {"a": 4.465, "c": 6.313}, "sites": [["Sc", "1a", 0, 0, 0], ["Sc", "1b", 0, 0, 0.5], ["Sc", "1c", 0.5, 0.5, 0], ["Zr", "1d", 0.5, 0.5, 0.5], ["Co", "4i", 0, 0.5, 0.2531]], "relaxed_in": "r²SCAN", "starting_structure": "a calculated one from the Alexandria database"}, "values": {"anisotropy_constant_MJ_per_m3": 0.074, "anisotropy_energy_meV_per_magnetic_atom": 0.015, "easy_axis": "c", "direction_is_clear_of_the_k_point_error": true, "spin_magnetisation_T": 0.15, "orbital_moments_μB": {"spins along c": {"Sc1": -0.007, "Sc2": -0.012, "Sc3": -0.01, "Zr": -0.012, "Co": 0.042}, "spins along a": {"Sc1": -0.008, "Sc2": -0.01, "Sc3": -0.011, "Zr": -0.011, "Co": 0.042}}}, "ground_state": {"method": "r²SCAN", "program": "dft", "energy_above_hull_meV_per_atom": 0, "magnetic_order": "ferromagnetic"}, "notes_on_the_results": {"notes": ["Spin–orbit coupling is added to the collinear state by second variation. In r²SCAN the spin moments within atomic spheres are Sc1 −0.36, Sc2 −0.33, Sc3 −0.36, Zr −0.38, Co 1.22 μB. The magnetic atoms are taken to be those of Co.", "The easy axis is c. Spins at right angles to it, along a, cost 0.0146 meV per magnetic atom more, so K = 0.074 MJ/m³, to within about 0.011 from the k-points and how they are summed.", "In meV per magnetic atom, the energy along a less that along c is made of +0.0137 from spin–orbit coupling in second variation with smearing, +0.0011 from removing the smearing and −0.0002 from the dipolar fields between the atoms (without a sample's shape). Half the change in each element's spin–orbit energy is Sc −0.0031, Zr +0.0114, Co +0.0052. That splits what two elements cause together equally between them, and would add up to the first part if second order were exact.", "Orbital moments are means over a site's atoms, projected on orthogonalised (Löwdin) atomic orbitals, in second variation, and positive where parallel to the atom's spin.", "The anisotropy field 2|K|/M would be 1.27 T and the hardness 2.08, but no field, magnetic hardness or energy product is given as a value where μ₀M is under 0.2 T.", "The dipolar part is summed over the spin density of the run without spin–orbit coupling. It leaves out each atom's field on itself, taking an atom to be all the points that lie nearest to it. With touching spheres as the atoms, it would be −0.0003 meV per magnetic atom, in place of −0.0002.", "In its projected form, r²SCAN sees the spin density only along the direction that is being tested, so a tilt of the spins away from that direction has no exchange field. Symmetry lets the spins cant when they lie along some of these directions. The projected form leaves out the energy of that canting, which can exceed the whole anisotropy, and reverse its sign.", "The finest k-mesh has 3,456 points. The directions' energies are summed on it by tetrahedra, which have no smearing but converge more slowly with the k-mesh. The density, the spin and orbital moments and the elements' shares have a Gaussian smearing of 0.1 eV. The PAW data and the cutoff, of 561 eV, are the defaults of the DFT code."]}, "run_times": {"this_property": ["r²SCAN single point (8 atoms, 432 k-points, spin-polarised): 16 s on 4 vCPUs (Intel Xeon).", "NumPy and SciPy, dipolar sum over the spin density: 3 s on 4 vCPUs (Intel Xeon).", "r²SCAN single point with force-theorem magnetic anisotropy, continued from the converged state (8 atoms, 432 k-points, 3,456-point k-mesh for the non-self-consistent bands, spin-polarised): 2.8 min on 4 vCPUs (Intel Xeon).", "Together these used 13 vCPU-minutes."]}}